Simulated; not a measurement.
{"formula": "B4C", "space_group": "R-3m", "property": "relaxed structure and ground state", "method": {"name": "r²SCAN+rVV10", "program": "dft", "in_general": "The crystal is relaxed with density functional theory in a plane-wave PAW code, using r²SCAN+rVV10, with spin. That is r²SCAN, a meta-GGA functional, with the nonlocal rVV10 term for dispersion forces. DFT starts from a learned potential's guess (PET-MAD or PET-OMat) where that lies near the starting structure, and from the starting structure too where the guess goes far. A few collinear magnetic orders are tried wherever a moment survives, and the relaxation keeps the starting symmetry unless such an order lowers it. All this is at 0 K, for perfectly ordered crystals, without zero-point energy, spin–orbit coupling or a Hubbard U.", "caveats": ["This is the ideal B₁₂(CCC) structure that was first published. Real boron carbide has mostly B₁₁C icosahedra and C–B–C chains, and a model of that is calculated apart."]}, "values": {"volume_Å3_per_atom": 7.35, "density_g_per_cm3": 2.49, "formation_energy_eV_per_atom": -0.051, "cohesive_energy_eV_per_atom": 6.63, "band_gap_eV": 1.78, "least_direct_gap_eV": 1.82, "magnetic_order": "none"}, "structure": {"cell": {"a": 5.628, "c": 12.067}, "sites": [["B", "18h", 0.108, 0.892, 0.3861], ["B", "18h", 0.1659, 0.8341, 0.1405], ["C", "3a", 0, 0, 0], ["C", "6c", 0, 0, 0.1099]], "relaxed_in": "r²SCAN+rVV10", "starting_structure": "a calculated one from the Materials Project", "before_relaxation": {"space_group": "R-3m", "cell": {"a": 5.634, "c": 12.077}, "sites": [["B", "18h", 0.108, 0.892, 0.3861], ["B", "18h", 0.1659, 0.8341, 0.1405], ["C", "3a", 0, 0, 0], ["C", "6c", 0, 0, 0.1099]]}}, "notes_on_the_results": {"notes": ["Relaxed B₄C: space group R-3m, 15 atoms in the primitive cell, 7.35 Å³ per atom, 2.49 g/cm³", "Neighbours: B1 has 6 B at 1.71 to 1.82 Å. B2 has 1 C at 1.66 Å and 5 B (2 at 1.75, 2 at 1.78 and 1 at 1.79 Å). C1 has 2 C at 1.33 Å (180° apart). C2 has 1 C at 1.33 Å and 3 B at 1.66 Å.", "Formation energy: −0.051 eV per atom, from α-rhombohedral B (space group R-3m) and graphite (space group P6_3/mmc).", "Cohesive energy: 6.63 eV per atom, from free atoms. The elements' own are B 6.30, C 7.71.", "Magnetism: no moments survive from a start with parallel spins.", "Band gap (r²SCAN+rVV10): 1.78 eV, indirect, from a point near k = (0.33, 0, 0.29) to a point near k = (0.54, 0, 0.17). At their nearest, the two edges' k-points lie 0.28 Å⁻¹ apart. The least direct gap is 1.82 eV, at the zone-boundary point k = (0.5, 0, 0.5). Here k is in the reciprocal axes of the conventional cell."]}, "run_times": {"this_calculation": ["The learned potential PET-MAD, first guess at the structure, which DFT may not use (15 atoms): 11 s on 4 vCPUs (AMD EPYC).", "r²SCAN+rVV10 single point, 2 runs (15 atoms): 7 s (7×7×7 k-mesh) and 10 s (80 k-points, spin-polarised) on 4 vCPUs (Intel Xeon).", "r²SCAN+rVV10 relaxation (15 atoms, 80 k-points, 5 steps): 14 s on 4 vCPUs (Intel Xeon).", "r²SCAN+rVV10 single point with band energies, 3 runs (15 atoms, 80 k-points): from 10 s (bands at 15 k-points) to 12 s (bands at 67 k-points) on 4 vCPUs (Intel Xeon), summing to 33 s.", "Together these used 5.0 vCPU-minutes."]}}